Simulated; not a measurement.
{"material": "amorphous Ta₇₁Al₁₇Y₁₂ oxide", "nominal_atomic_percent": {"Al": 5.3, "O": 68.85, "Ta": 22.12, "Y": 3.74}, "how_its_cells_were_made": "The learned potential PET-MAD-S 1.6 cooled 6 melts of about 100 atoms (starting temperature 4100 to 4400 K) at 90 to 97 K/ps, with its pressure corrected to DFT's, to 45% of their starting temperature, and then to 300 K in a few ps. VASP, in r²SCAN+rVV10 without spin, then relaxed each glass's atoms and volume at 0 K. Springs kept the hot anions from pairing. So fast a quench leaves more disorder than a real glass has, and the composition may really crystallise or unmix.", "cell": "Number 3 of 6. One cell's values scatter about the glass's.", "atoms_in_the_cell": {"Al": 5, "O": 67, "Ta": 22, "Y": 3}, "structure": {"method": "A learned potential's quench, last relaxed in r²SCAN+rVV10 by our DFT code.", "cubic_cell_side_angstrom": 11.009, "positions_angstrom": {"Al": [[1.28, 5.25, 4.48], [6.07, 1.85, 1.32], [6.17, 8.85, 3.81], [6.84, 0.62, 10.02], [2.02, 7.19, 6.74]], "O": [[5.92, 10.17, 7.33], [9.93, 8.88, 10.31], [3.1, 0.07, 8.32], [4.22, 0.12, 5.64], [6.27, 8.42, 2.06], [7.43, 9.95, 9.86], [8.2, 3.1, 4.89], [3.78, 1.6, 3.31], [10.79, 4.86, 5.38], [1.87, 9.54, 3.49], [7.48, 7.27, 10.64], [4.59, 3.69, 9.79], [0.52, 2.59, 6.86], [6.57, 1.87, 2.98], [4.75, 8.89, 10.7], [1.4, 2.39, 1.67], [5.37, 2.81, 5.16], [10.02, 7.37, 8.32], [0.41, 9.81, 7.91], [8.04, 4.5, 9.49], [4.65, 5.16, 4.04], [3.94, 6.13, 10.26], [0.76, 10.93, 0.52], [3.49, 2.58, 7.38], [4.89, 7.81, 4.35], [1.37, 0.16, 5.91], [2.3, 3.75, 4.2], [8.93, 3.82, 7.27], [1.85, 7.28, 8.52], [7.58, 1.13, 8.43], [0.3, 5.09, 2.9], [8.76, 3.02, 2.06], [9.53, 0.81, 6.67], [10.8, 9.64, 2.25], [3.37, 8.22, 1.87], [7.76, 8.77, 4.49], [0.71, 7.47, 1.37], [3.12, 10.6, 1.32], [2.28, 2.18, 10.21], [0.09, 1.1, 9.19], [5.9, 0.19, 0.75], [7.06, 0.58, 5.3], [8.57, 0.02, 2.85], [5.23, 1.0, 9.45], [9.13, 5.5, 0.91], [5.93, 4.75, 6.95], [6.65, 4.69, 0.69], [7.29, 2.13, 0.04], [7.46, 7.02, 8.14], [7.6, 5.91, 3.05], [4.26, 8.26, 8.16], [10.06, 7.37, 3.8], [10.24, 9.67, 4.86], [0.54, 7.77, 5.99], [8.75, 7.96, 1.81], [4.63, 2.89, 1.29], [10.32, 2.03, 4.29], [10.16, 2.89, 10.87], [3.18, 4.8, 1.65], [5.34, 10.34, 3.29], [1.88, 8.75, 10.5], [8.53, 9.34, 7.45], [2.22, 6.63, 3.8], [2.76, 8.78, 6.21], [2.27, 5.62, 6.13], [5.18, 6.31, 1.57], [8.13, 5.84, 5.93]], "Ta": [[3.93, 6.73, 3.16], [1.12, 9.48, 5.16], [0.66, 1.65, 10.96], [4.04, 10.02, 7.17], [10.36, 6.46, 2.18], [8.51, 3.78, 0.13], [2.87, 3.06, 2.55], [0.22, 0.8, 7.36], [0.33, 8.45, 9.11], [8.29, 8.39, 9.36], [3.81, 2.06, 9.08], [4.7, 4.7, 0.41], [3.5, 7.84, 9.78], [7.15, 6.69, 1.44], [10.03, 3.28, 5.85], [7.65, 10.98, 7.04], [9.23, 9.27, 3.16], [4.78, 9.77, 1.41], [1.55, 9.33, 1.53], [5.31, 1.12, 4.44], [8.63, 1.86, 3.45], [7.57, 5.2, 7.67]], "Y": [[9.3, 7.68, 6.01], [6.75, 4.7, 4.62], [3.85, 4.16, 6.02]]}}, "density": {"method": "The volume that VASP's r²SCAN+rVV10 gave after the learned potential's quench.", "known_error": "It was 4% from the measured density (root mean square) in 45 oxide glasses and dense films.", "g_per_cm3": 6.79}, "thermal_conductivity": {"method": "Calculated by the harmonic theory of Allen and Feldman, in r²SCAN+rVV10 without spin, by our plane-wave PAW DFT code. That relaxed the cell's atoms again at its volume, to 0.003 eV/Å, and found its force constants by perturbation theory, at 500 eV and Γ. They were interpolated to 4×4×4 wavevectors, with the long-ranged forces of the Born charges. A mode's diffusivity sums its couplings to the others by the heat flux, and we gave that sum's delta function a Gaussian's standard deviation of 1.2 meV, which is four spacings of the lower half of the modes. The modes have Bose–Einstein statistics, and the structure is frozen at every temperature. Anharmonicity, the long free paths of sound waves, any electrons' heat and a film's interfaces are left out.", "known_error": "It usually reads low, and it failed its check on films. For about 55 bulk oxide glasses at room temperature, it gave a median 0.8 of the measured value, and 0.65 to 1.1 for eight in ten. About a quarter of those were measured as diffusivities, which we multiplied by our own heat capacities. For 19 oxide and nitride films the median was 0.8 too, but that range was 0.5 to 1.6, and it predicted the changes between one laboratory's films no better than assuming none. In–Zn and In–Ga–Zn oxides read 0.45 to 0.75, and no oxide of Hf or Zr could be checked. Other temperatures are nearly unchecked, and the cold values can be much lower still, as Si₃N₄'s was at 100 K.", "at_300_k_w_per_m_k": 0.67, "along_x_y_and_z_at_300_k_w_per_m_k": [0.653, 0.656, 0.7], "by_temperature_w_per_m_k": {"100 K": 0.351, "150 K": 0.471, "200 K": 0.557, "250 K": 0.621, "300 K": 0.67, "400 K": 0.734, "500 K": 0.773, "600 K": 0.797}}, "dielectric_response": {"method": "Perturbation theory in r²SCAN+rVV10 by our DFT code, on a shifted 2×2×2 mesh, with the ions' part from the harmonic modes at Γ. One soft mode can dominate that part in a cell.", "known_error": "These weren't themselves checked against measurements. In 356 oxide cells both constants were a median 2% above those of a method in VASP, whose static constant erred by about 25% against measured oxides. That one was 1.6 to 1.8 times too high for five of nine films with much La or Zr, and only 0.4 to 0.6 of the four highest measured constants, those of Nb₂O₅, SrTa₂O₆, LaLuO₃ and a bismuth borate.", "electronic_dielectric_constant": 3.94, "static_dielectric_constant": 15.0, "mean_born_charges_e": {"Al": 3.18, "O": -2.35, "Ta": 5.87, "Y": 4.07}}, "run_times": ["r²SCAN+rVV10 relaxation, perturbation theory with a field and Allen–Feldman sums in our DFT code (97 atoms): 596 s on 16 vCPUs (AMD EPYC)."]}